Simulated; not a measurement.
{"formula": "BaBiO3", "space_group": "Fm-3m", "property": "optical response and colour of a metal", "method": {"name": "r²SCAN", "program": "dft", "known_error": "In our tests on 21 metals, its reflectance near 633 nm missed the measured one by 4 percentage points in the median, but by 19 to 28 in copper, TiN and AuAl₂, and in an earlier test by 38 in VN."}, "notes": ["The spectrum is that of independent particles, without local fields or spin–orbit coupling. The free electrons' damping isn't calculated, but taken as 0.1 eV. The transitions between bands are smeared by 0.1 eV, and their lifetimes, which would smooth peaks and dips, are left out.", "A reflectance is a flat surface's at normal incidence, and the colour is that of its mirror reflection in daylight. They and ε are means over polarisations. The film is free-standing and has that mean ε, and the sunlight is AM1.5G. The sphere is far smaller than the wavelength, and a value for a range is a mean over photon energy. The dip is the lowest clear local minimum from 390 to 750 nm, and its place is only rough."], "caution": "Some of these results are doubtful; see the notes after them.", "values": {"unscreened_plasma_energy_of_free_electrons_eV": null, "lowest_plasmon_eV": null, "interband_onset_eV": 1.06, "reflectance_percent": {"450 nm": 12, "550 nm": 6, "633 nm": 20, "650 nm": 25}, "permittivity_at_633_nm": {"ε1": 0.16, "ε2": 2.4}, "dip_in_reflectance": {"wavelength_nm": 560, "reflectance_percent": 6}, "interband_ε2": {"0.5 eV": 0.0, "0.75 eV": 0.0, "1 eV": 0.07, "1.25 eV": 31, "1.5 eV": 11, "2 eV": 2.1, "3 eV": 1.6, "5 eV": 4.8}, "colour_CIELAB": {"L*": 36, "a*": 21, "b*": -9, "C*": 23}, "sunlight_absorbed_by_an_opaque_piece_percent": 69, "daylight_through_a_10_nm_film_percent": 86, "absorption_of_a_small_sphere_in_water_um2_per_um3": {"400 to 700 nm": 13, "700 to 1350 nm": 11}, "mean_interband_ε2_from_800_to_2500_nm": 8.3}, "structure": {"cell": {"a": 8.742}, "sites": [["Ba", "8c", 0.25, 0.25, 0.25], ["Bi", "4a", 0, 0, 0], ["Bi", "4b", 0.5, 0.5, 0.5], ["O", "24e", 0.2418, 0, 0]], "relaxed_in": "r²SCAN", "starting_structure": "a calculated one from the Materials Project"}, "ground_state": {"method": "r²SCAN", "program": "dft", "energy_above_hull_meV_per_atom": 21, "magnetic_order": "none"}, "notes_on_the_results": {"notes": ["In this method it is a semimetal, whose few free carriers depend on how the Fermi level is smeared. Their plasma energy comes out about 0.4 eV, which is too rough to count as a value, and the plasmon gets none either.", "Up to 8 eV, the mean ε₂ of the transitions between bands has local peaks of 31 at 1.3 eV, 5.2 at 4.9 eV and 5.5 at 7.0 eV. It first reaches 1 at 1.06 eV.", "Between 0.5 and 5 eV, a small sphere of it in water absorbs with its most prominent peak at 1.78 eV, where its cross-section for each volume is 38 μm² per μm³ and ε is −1.4 + 4.0i. The sphere's plasmon needs ε₁ near −3.5 and a small ε₂.", "The remaining notes are on the crystal's structure and ground state.", "The crystal lies 21 meV per atom above another structure of this formula, a measured one (COD 2100570) in space group C2/m.", "The ground state's bands, in r²SCAN, touch or overlap only slightly, and that functional can close a real gap."]}, "run_times": {"this_property": ["r²SCAN single point with independent-particle optics (10 atoms, 7×7×7 k-mesh, 60 empty bands): 4.4 min on 4 vCPUs (Intel Xeon)."]}}